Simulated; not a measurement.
{"title": "A matched pair for the selective deposition of TaN: TaCl₅, with no inhibitor, on Ru(0001) and on SiO₂", "precursor": "TaCl₅ [tantalum pentachloride]", "series": ["Selective deposition: TaCl₅ [tantalum pentachloride], with no inhibitor, on two surfaces. The first is each member in turn, and the second is amorphous SiO₂ with 4.1 OH per nm²", "Selective deposition: each precursor, with no inhibitor, on two surfaces. The first is bare Ru(0001), and the second is amorphous SiO₂ with 4.1 OH per nm²"], "method": "Plane-wave PAW DFT, on periodic slabs. Learned potentials quenched any glass and proposed the poses and paths, and r²SCAN+rVV10 refined the lowest, so it gives the structures, bond lengths and charges. The other functionals' energies are single points on those structures, with hybrids only where the slab has a gap. A lower pose or path may exist, and only a few sorts of first reaction were searched.", "known_errors": "Such calculations failed our test of whether they predict a measured selectivity. A kinetic rule, which we fixed beforehand, turned their energies into a call of growth on one surface, on the other, or with no selectivity. It was right for 22 of 50 published cases (44%), where always saying “no selectivity” is right for 25. Of the 25 selective cases it got 6 and had 3 backwards, and it called 9 of the other 25 selective. Where all the functionals agreed it was right for 19 of 38. On 24 further cases it got 11, as does that same guess. This tests the slabs, the energies and that rule together, and says nothing of any one energy's accuracy. The simpler comparisons of rates that are given here weren't tested themselves, and neither they nor the methods' agreement should be read as a forecast of whether or where a film grows. Each surface is one small, ideal patch, which is taken to stay as it is. A rate is that of the most reactive site that was found, however scarce, so a face with few such sites can seem as reactive as one with many. Steps, grain boundaries, dirt, later reactions, the precursor's decomposition in the gas and the growth of nuclei are left out, so a ratio of first steps' rates isn't a film's selectivity. This method's transition states missed our check against measurements: r²SCAN+rVV10 put 18 of 19, mostly of small molecules on silicon and metals, lower against the gas than experiments do, and was off by 0.38 eV on average (76% of their mean size, or 3.7 decades in a rate at 250 °C), and rev-vdW-DF2 by 0.30 eV (59%). A second check judged r²SCAN+rVV10's mean errors by pass marks that we fixed beforehand. Its measurements are mostly of small molecules, and its desorptions mostly of weakly bound ones, near 200 K. The 55 free-energy barriers to desorption from metals were 22% off, mostly too high, which passes, but is no better than guessing one value for all (rev-vdW-DF2 was 30% off, mostly too low, and misses). Without Au and Ag r²SCAN+rVV10's error is 32%, which would miss. The 31 on bare oxides and graphite were 18% off, which passes (rev-vdW-DF2 was 29% off, and misses). The 20 prefactors of desorption were 1.5 decades off, mostly too high, which only just passes, but is no better than guessing one value for all. The 16 free-energy barriers to a first reaction on metals were 26% off, mostly too low, which misses (rev-vdW-DF2 was 26% off, mostly too low, and misses). The 14 free-energy barriers to a layer's decomposition on metals were 51% off, mostly too high, which misses, and is no better than guessing one value for all (rev-vdW-DF2 was 50% off, and misses). The worst was four times too high, in a perfect layer that left its fragments no free site, and 3 more layers gave no value. The 10 chances that a precursor reacts at a collision were 4.2 decades off, too high in 8, which misses, and is no better than guessing one value for all (rev-vdW-DF2 was 4.0 decades off, too high in 8, and misses). About half of those references are our estimates from the dose that saturates a face, whereas the calculation is for its best site. The 12 chances that H₂ or CH₄ reacts at a collision with a metal were 1.6 decades off, too high in 12, which passes (rev-vdW-DF2 was 1.0 decades off, too high in 10, and passes). The 43 full layers' densities were 27% off, which misses. On metals the outcome was right for 42 of 43 molecules that react on heating, and 18 of 27 that leave whole, which misses. Another 5 of its slowest cases hadn't ended. No rate was checked for a precursor of Mo, Ru or Hf, on a native oxide, or for any precursor on a layer. The SiO₂ slab isn't in its lowest form. The values here count from the slab as it was prepared, unless they say otherwise.", "definitions": "Energies are electronic ones, in eV, with no zero-point term. A binding energy, a top and a reaction energy count from the surface and the molecule apart, and are negative where they lie lower. A reaction's top is its highest saddle, or what stands in for one, and its products may lie higher still. Its barrier is that top above the whole molecule's bound state, as it's given. No barrier was searched between that state and the gas or a path's start, so the desorption barrier is taken as the binding's size. A reaction's values are those of the site where its path was followed, and its product may lie lower at another. A table of the fastest reaction's rates takes each method's own fastest at each temperature. A star marks what is bound to the surface, and ·H a molecule or ligand that has taken up a hydrogen.", "rates": {"about": "Rates are by transition-state theory, from each named method's energies on r²SCAN+rVV10's structures, with a value for each temperature. The spread is the range of the methods' logarithms. rev-vdW-DF2 and optB88-vdW are close kin, so their agreement shows little. Gases are ideal, with their translation, rigid rotation, symmetry number and spin. Calculated vibrations are r²SCAN+rVV10's harmonic ones, of the whole molecule and of the surface's light atoms that it engages. A small imaginary one counts as real, and any under 50 cm⁻¹ is raised to that. Every site is taken to cover 0.2 nm², to match the calculated one, to ignore its neighbours and to trap each molecule that strikes it while it's empty. Desorption follows from that by detailed balance. “At once” marks a constant over kT/h, about 10¹³ s⁻¹, where this theory fails and no spread is given. A reaction's rate is how fast an unreacted site is converted for good, if that were its only reaction. A product can fall back until its by-product leaves, or until a further step uses it up, which is assumed to take a second. Only the time that a site spends unreacted is counted, so a rate can exceed that step's. The rate includes the wait for a molecule, so it can't exceed the collisions, and methods that all reach that limit may still differ on the barrier. Tunnelling, other conformers and a weakly bound molecule's free gliding are left out, so the spread isn't the whole error. These are single steps on an ideal face, and not rates of growth.", "celsius": [250, 400, 550], "pressures_Pa": {"precursor": 10}}, "surfaces": {"Ru(0001)": {"is": "bare Ru(0001)", "work_function_eV": {"r²SCAN+rVV10": 5.15}}, "SiO₂": {"is": "amorphous SiO₂ with 4.1 OH per nm²", "note": "This is one patch of 1.5 nm² of one glass, whose sites differ from each other and from other patches'. It has strained small rings, and hollows about 5 Å deep.", "slab's_band_edges_from_the_vacuum_eV": {"r²SCAN+rVV10": {"highest_filled": -8.15, "lowest_empty": -1.93}, "HSE06-D3(BJ)": {"highest_filled": -9.09, "lowest_empty": -1.75}}}}, "precursor_on_the_clean_surfaces": {"Ru(0001)": {"cell": "1.01 nm², 64 atoms before the gas, 3×3 k-points and 510 eV", "whole_molecule": {"held_by": "3 bonds between its Ta and the face's Ru and 6 bonds between its Cl and the face's Ru", "shortest_distances_Å": {"its Ta to the face's Ru": 2.49, "its Cl to the face's Ru": 2.43}, "its_most_stretched_bond": "Ta–Cl, by 15%", "bader_charge_of_the_bound_molecule_e": -0.68, "binding_energy_eV": {"r²SCAN+rVV10": -4.08, "rev-vdW-DF2": -3.48, "optB88-vdW": -3.35, "spread": "0.73 eV (18%)"}, "vibrations": "calculated", "desorption": {"log10_prefactor_per_second_at_400_C": 17.4, "log10_rate_constant_per_second": {"r²SCAN+rVV10": [-20.6, -12.1, -6.8], "rev-vdW-DF2": [-14.8, -7.6, -3.1], "optB88-vdW": [-13.6, -6.6, -2.3], "spread": [7.0, 5.5, 4.5]}}}, "fastest_reaction_by_r²SCAN+rVV10_at_400_C": {"equation": "TaCl₅ → TaCl₄* + Cl*", "doubts": ["Some of these results are doubtful; see the notes after them."], "sort": "scission of its Ta–Cl bond", "lengths_at_its_top_Å": {"Ta–Cl, parting": 3.09}, "bader_charge_of_the_gas's_atoms_at_its_end_e": -0.76, "reaction_energy_eV": {"r²SCAN+rVV10": -4.8, "rev-vdW-DF2": -4.12, "optB88-vdW": -4.01, "spread": "0.79 eV (16%)"}, "vibrations": "calculated", "log10_prefactor_per_second_at_400_C": 12.6, "notes_on_the_results": {"doubts": ["Its reaction energy is that of a lower form of the product, to which no way was calculated."]}}, "log10_rate_of_the_fastest_reaction_per_site_per_second": {"r²SCAN+rVV10": [4.1, 4.0, 3.8], "rev-vdW-DF2": [4.1, 4.0, 3.6], "optB88-vdW": [4.1, 4.0, 3.7], "spread": [0.0, 0.0, 0.2]}}, "SiO₂": {"cell": "1.45 nm², 101 atoms before the gas, 1×1 k-points and 540 eV", "whole_molecule": {"held_by": "1 bond between its Ta and the face's O and 1 hydrogen bond between its Cl and the face's H", "shortest_distances_Å": {"its Ta to the face's O": 2.24, "its Cl to the face's H": 2.37}, "its_most_stretched_bond": "Ta–Cl, by 4%", "bader_charge_of_the_bound_molecule_e": -0.05, "binding_energy_eV": {"r²SCAN+rVV10": -1.22, "rev-vdW-DF2": -1.0, "optB88-vdW": -1.18, "HSE06-D3(BJ)": -1.23, "ωB97M-V": -1.25, "spread": "0.25 eV (20%)"}, "vibrations": "calculated", "desorption": {"log10_prefactor_per_second_at_400_C": 17.4, "log10_rate_constant_per_second": {"r²SCAN+rVV10": [6.8, 9.2, 10.6], "rev-vdW-DF2": [8.9, 10.8, 12.0], "optB88-vdW": [7.2, 9.5, 10.9], "HSE06-D3(BJ)": [6.7, 9.1, 10.6], "ωB97M-V": [6.5, 9.0, 10.5], "spread": [2.4, 1.8, 1.5]}}}, "fastest_reaction_by_r²SCAN+rVV10_at_400_C": {"equation": "O–H* + TaCl₅ → O–TaCl₄* + HCl", "doubts": ["Some of these results are doubtful; see the notes after them."], "sort": "exchange of its Cl with the face's O–H", "lengths_at_its_top_Å": {"O–H, parting": 2.29, "H–Cl, forming": 1.29, "Ta–O, forming": 1.92}, "reaction_energy_with_the_by_product_in_the_gas_eV": {"r²SCAN+rVV10": -0.92, "rev-vdW-DF2": -0.73, "optB88-vdW": -0.89, "HSE06-D3(BJ)": -0.94, "ωB97M-V": -1.03, "spread": "0.30 eV (33%)"}, "desorption_barrier_of_the_by_product_eV": {"r²SCAN+rVV10": 0.22, "rev-vdW-DF2": 0.19, "optB88-vdW": 0.23, "HSE06-D3(BJ)": 0.23, "ωB97M-V": 0.19, "spread": "0.04 eV (18%)"}, "vibrations": "calculated", "log10_prefactor_per_second_at_400_C": 15.1, "notes_on_the_results": {"doubts": ["Another proposed path, which might be lower, came to nothing in DFT.", "Its saddle is very loose, or another motion's."]}}, "log10_rate_of_the_fastest_reaction_per_site_per_second": {"r²SCAN+rVV10": [4.0, 3.8, 3.6], "rev-vdW-DF2": [3.7, 3.2, 3.0], "optB88-vdW": [4.1, 4.0, 3.8], "HSE06-D3(BJ)": [4.1, 3.9, 3.7], "ωB97M-V": [4.1, 4.0, 3.8], "spread": [0.4, 0.8, 0.8]}}}, "comparison": {"about": "These are calculated steps on ideal slabs, and no forecast of whether or where a film grows, even where the methods agree. A rule that we built on such steps called 22 of 50 published cases of selective deposition rightly (44%), where always saying “no selectivity” gets 25. What follows comes from the same states as the rates above. The precursor's uptake is how often an empty site gains it for at least a second. Where the bound molecule stays that long, every collision is assumed to count, less any that a calculated saddle before that state turns back. Otherwise it's the collisions times the chance of its likeliest reaction that leaves its central atom there. It has a range where a product can fall back or carry that atom off, or where the whole molecule, if it ignored its neighbours, would fill most sites but leaves within a second, as the further step that uses that state up takes a second or no time. Where r²SCAN+rVV10 has a by-product leave within that second, its calculated exit is the further step, and gives no range.", "log10_of_the_precursor's_uptake_on_Ru(0001)_over_that_on_SiO₂": {"r²SCAN+rVV10": [0.0, 0.2, 0.4], "rev-vdW-DF2": [0.4, 0.8, 1.0], "optB88-vdW": [0.0, 0.1, 0.2], "spread": [0.4, 0.7, 0.8]}, "at_400_C": "By r²SCAN+rVV10, on Ru(0001) the precursor binds by 4.1 eV and stays, and is assumed to be taken up at every collision, which is an upper limit, as any barrier on its way in is left out. On SiO₂ the precursor is taken up by reacting (O–H* + TaCl₅ → O–TaCl₄* + HCl), at about 10^4 s⁻¹. Its calculated uptake is within tenfold on the two by all 3 methods. It's over 1 s⁻¹ on both by all 3 methods."}, "run_times": {"about": "Measured hours of all the calculations that this pair draws on, most of which other records share. A card is a GPU.", "programs": ["dft", "dft", "PET-MAD-S 1.6.0", "simple-dftd3 1.7"], "r²SCAN+rVV10": {"core_hours": 243.38}, "rev-vdW-DF2": {"core_hours": 12.74}, "optB88-vdW": {"core_hours": 18.3}, "HSE06-D3(BJ)": {"core_hours": 5.23}, "ωB97M-V": {"core_hours": 12.86, "card_hours": 0.01}, "searches, and other runs": {"core_hours": 56.71, "card_hours": 0.04}}}